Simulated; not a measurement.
{"formula": "C11H16Ag4I4N4", "space_group": "P2/c", "property": "spin–orbit splittings at the band edges", "method": {"name": "r²SCAN with spin–orbit coupling", "program": "dft", "known_error": "In our tests on 11 semiconductors with no atom heavier than tellurium, r²SCAN's split-off energies were typically 5% under the measured ones (in Carrier and Wei, arXiv:cond-mat/0403409), while its gaps are usually too narrow, and its spin splittings have had only one test against measurement (Sakano et al., arXiv:1205.3005)."}, "notes": ["The bands, and so the gap, were made self-consistent with spin–orbit coupling, with no atom moved.", "The crystal has an inversion, which with time reversal keeps every level twofold, so no band's spins are split.", "Coordinates of k are in the reciprocal axes of the conventional cell.", "The remaining notes are on the crystal's structure and ground state.", "r²SCAN+rVV10 puts Cu's and Ag's filled d levels too high, so such a compound's gap is typically 0.6 to 1.1 eV too narrow, and can close.", "With spin–orbit coupling a gap in r²SCAN+rVV10 is usually too narrow, so it needn't be nearer the real one than the gap without."], "caution": "The crystal's structure or ground state is in some doubt; see the notes after the results.", "structure": {"cell": {"a": 12.886, "b": 4.441, "c": 21.128, "beta": 119.49}, "sites": [["Ag", "4g", 0.3494, 0.0126, 0.1075], ["Ag", "4g", 0.3629, 0.4729, 0.7035], ["C", "2e", 0, 0.7615, 0.25], ["C", "4g", 0.087, 0.4347, 0.8129], ["C", "4g", 0.1031, 0.4313, 0.9634], ["C", "4g", 0.1795, 0.2562, 0.9427], ["C", "4g", 0.2558, 0.0693, 0.8771], ["C", "4g", 0.3155, 0.0438, 0.446], ["N", "4g", 0.1696, 0.2581, 0.8755], ["N", "4g", 0.2675, 0.0732, 0.9861], ["H", "4g", 0.0086, 0.3807, 0.9282], ["H", "4g", 0.049, 0.0942, 0.7319], ["H", "4g", 0.0394, 0.4144, 0.3306], ["H", "4g", 0.127, 0.3731, 0.0191], ["H", "4g", 0.1158, 0.3264, 0.4612], ["H", "4g", 0.139, 0.4256, 0.296], ["H", "4g", 0.2668, 0.0376, 0.8302], ["H", "4g", 0.3894, 0.1992, 0.4692], ["I", "4g", 0.1971, 0.0329, 0.1669], ["I", "4g", 0.4847, 0.4796, 0.8599]], "relaxed_in": "r²SCAN+rVV10", "starting_structure": "a measured one from the Crystallography Open Database"}, "values": {"r²SCAN_gap_without_the_coupling_eV": 2.89, "r²SCAN_gap_with_the_coupling_eV": 2.75, "valence_top_at": "near k = (0.17, 0, 0)", "conduction_bottom_at": "Γ", "valence_spin_splitting_meV": 0, "valence_spin_splitting_coefficient_α_eV_Å": 0, "conduction_spin_splitting_meV": 0, "conduction_spin_splitting_coefficient_α_eV_Å": 0}, "ground_state": {"method": "r²SCAN+rVV10", "program": "dft", "energy_above_hull_meV_per_atom": 174, "magnetic_order": "none"}, "notes_on_the_results": {"notes": ["Without the coupling, neither edge is a threefold level that lies clear of the other bands, so no split-off energy is given.", "The remaining notes are on the crystal's structure and ground state.", "The ground state's band edges weren't searched for again with spin–orbit coupling, so its gap with that may be too wide."]}, "run_times": {"this_property": ["r²SCAN single point, 2 runs (78 atoms): 25 s (15 k-points) and 35 s (42 k-points) on 16 vCPUs (Intel Xeon).", "r²SCAN single point with band energies, 2 runs (78 atoms, 15 k-points): 8 s (bands at 6 k-points) and 36 s (bands at 39 k-points) on 16 vCPUs (AMD EPYC).", "r²SCAN+SOC single point with band energies (78 atoms, 15 k-points, with a search for the band edges over many further k-points): 43 s on 16 vCPUs (AMD EPYC).", "Together these used 39 vCPU-minutes."]}}